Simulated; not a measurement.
{"formula": "GeSbF5", "space_group": "P1", "property": "piezoelectric response", "method": {"name": "r²SCAN+rVV10, from the Berry phases and stresses of strained cells, the Born charges and the vibrations at Γ, at 0 K, with the response to a field in r²SCAN", "program": "dft", "known_error": "In our tests of r²SCAN on three crystals like wurtzite, d₃₃ was 2 to 20% from the measured one, and a soft crystal's coefficients, or those whose electrons' and atoms' parts largely cancel, can be much further off."}, "notes": ["The coefficients are the independent ones of one domain, in Voigt's notation, with x along a and y in the plane of a and b. e is for a held strain, and d for a free crystal. Both change sign in the inverted crystal.", "The values leave out spin–orbit coupling.", "The remaining notes are on the crystal's structure and ground state.", "The gap of a halide in r²SCAN+rVV10 is typically 25 to 35% too narrow, by our tests.", "With spin–orbit coupling a gap in r²SCAN+rVV10 is usually too narrow, so it needn't be nearer the real one than the gap without."], "caution": "The crystal's structure or ground state is in some doubt; see the notes after the results.", "values": {"largest_longitudinal_e_C_per_m2": 1.23, "largest_longitudinal_d_pC_per_N": 48.2, "largest_shear_d_pC_per_N": 99.5, "size_of_hydrostatic_d_pC_per_N": 36.9, "largest_longitudinal_g_mV_m_per_N": 413, "largest_thickness_coupling_k2_percent": 44.2, "largest_shear_thickness_coupling_k2_percent": 35.0, "largest_clamped_film_e31f_C_per_m2": 0.72, "largest_harvesting_figure_GPa": 3.2, "e_C_per_m2": {"e11": 0.27, "e12": -0.07, "e13": -0.09, "e14": 0.23, "e15": -0.69, "e16": -0.32, "e21": -0.43, "e22": -0.33, "e23": -0.12, "e24": -0.57, "e25": 0.0, "e26": 0.31, "e31": -0.38, "e32": -0.42, "e33": -0.67, "e34": 0.15, "e35": -0.07, "e36": -0.03}, "d_pC_per_N": {"d11": 16.6, "d12": 0.5, "d13": -9.1, "d14": 26.4, "d15": -49.8, "d16": -19.5, "d21": -24.7, "d22": -6.8, "d23": 12.6, "d24": -69.6, "d25": -8.5, "d26": 29.9, "d31": 8.8, "d32": -8.7, "d33": -30.7, "d34": 17.1, "d35": 2.6, "d36": -0.1}}, "structure": {"cell": {"a": 6.023, "b": 7.17, "c": 6.193, "alpha": 108.65, "beta": 95.47, "gamma": 114.74}, "sites": [["Ge", "1a", 0, 0, 0], ["Ge", "1a", 0.4404, 0.9417, 0.5485], ["Sb", "1a", 0.1802, 0.4368, 0.7548], ["Sb", "1a", 0.7216, 0.5239, 0.2638], ["F", "1a", 0.0807, 0.7967, 0.8109], ["F", "1a", 0.0995, 0.7778, 0.3207], ["F", "1a", 0.2881, 0.2669, 0.5216], ["F", "1a", 0.3529, 0.2298, 0.067], ["F", "1a", 0.3788, 0.6653, 0.6039], ["F", "1a", 0.5446, 0.8236, 0.2991], ["F", "1a", 0.6603, 0.5635, -0.0304], ["F", "1a", 0.8514, 0.3367, 0.0856], ["F", "1a", 0.875, 0.3357, 0.5156], ["F", "1a", 0.953, 0.0806, 0.7327]], "relaxed_in": "r²SCAN+rVV10", "starting_structure": "a calculated one from the Alexandria database"}, "ground_state": {"method": "r²SCAN+rVV10", "program": "dft", "energy_above_hull_meV_per_atom": 35, "magnetic_order": "none"}, "notes_on_the_results": {"notes": ["Elastic constants, with the atoms free and no field: C₁₁ = 20.8, C₁₂ = 14.2, C₁₃ = 14.2, C₂₂ = 41.8, C₂₃ = 4.7, C₃₃ = 25.1, C₄₄ = 9.1, C₅₅ = 12.3 and C₆₆ = 13.3 GPa, among others.", "The longitudinal e is largest in size along (x, y, z) = (−0.68, 0.58, 0.45), at −1.23 C/m². Of that, +0.46 comes from the electrons with the atoms held, and −1.69 from the atoms' shifts, to which the vibration at 506 cm⁻¹ (84% F and 13% Ge, by kinetic energy) gives −0.85.", "A plate's most nearly longitudinal thickness vibration has a coupling k² of up to 44.2%, with the plate's normal along (x, y, z) = (−0.66, 0.40, 0.64). Along it, the static permittivity with the cell held is 6.1, and the stiffness against stretching is 30 GPa. A shear thickness vibration's k² is up to 35.0%, with the normal along (x, y, z) = (0.53, −0.82, 0.24). Its motion is along (x, y, z) = (−0.37, 0.02, 0.93), with an e of 0.85 C/m² in size and a stiffness at zero field of 9.6 GPa. The static permittivity along that normal is 15.9.", "In a film that its substrate holds in the plane, the transverse coefficient e₃₁,f, which is the charge on its faces for a stretch in the plane, is up to 0.72 C/m² in size, with the film's normal along (x, y, z) = (0.32, −0.55, 0.77). With that normal, e₃₁,f is +0.72 C/m² for a stretch along (x, y, z) = (0.68, −0.43, −0.59), against +0.20 for one across that. Of the +0.72, −0.11 comes from the electrons with the atoms held, and +0.83 from the atoms' shifts. The harvesting figure e₃₁,f²/ε is up to 3.2 GPa, with the normal along (x, y, z) = (0.32, −0.50, 0.81), where e₃₁,f is 0.71 C/m² in size and the film's relative permittivity is 18.0.", "In size, the largest longitudinal d is 48.2 pC/N, along (x, y, z) = (0.00, −0.60, 0.80). The largest voltage coefficient g of a plate with electrodes on its faces, which is d over the free crystal's permittivity, both along its normal, is 413 mV m/N, along (x, y, z) = (−0.58, 0.27, 0.77). The largest shear coefficient of any cut is 99.5 pC/N in size, with the field along (x, y, z) = (0.51, −0.80, 0.32), and the shear in a plane that contains the field. The hydrostatic coefficient, which is the polarisation that an equal pressure on all sides gives, is 36.9 pC/N in size.", "The remaining notes are on the crystal's structure and ground state.", "The crystal's relaxation moved far from the starting structure."]}, "run_times": {"this_property": ["r²SCAN+rVV10 finite-difference Γ-point phonons with their ground state (14 atoms, 48 k-points): 3.0 min on 16 vCPUs (AMD EPYC).", "r²SCAN DFPT permittivity and Born charges with their ground state (14 atoms, 48 k-points, further k-points of its own for the field's response): 14 s on 16 vCPUs (AMD EPYC).", "r²SCAN+rVV10 single point with Berry-phase polarisation, 13 runs (14 atoms, 4×4×4 k-mesh): 19 to 29 s each on 4 vCPUs (AMD EPYC), summing to 4.8 min.", "Together these used 70 vCPU-minutes."]}}